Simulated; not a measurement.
{"formula": "Bi2Ge3O9", "space_group": "P6_3/m", "property": "relaxed structure and ground state", "method": {"name": "LDA", "program": "dft", "in_general": "The crystal is relaxed with density functional theory in a plane-wave PAW code, using LDA, the local density approximation, with spin. DFT starts from a learned potential's guess (PET-MAD or PET-OMat) where that lies near the starting structure, and from the starting structure too where the guess goes far. A few collinear magnetic orders are tried wherever a moment survives, and the relaxation keeps the starting symmetry unless such an order lowers it. All this is at 0 K, for perfectly ordered crystals, without zero-point energy, spin–orbit coupling, a Hubbard U or long-range dispersion forces.", "caveats": ["Spin–orbit coupling, which is left out, may narrow this gap. In our tests on 266 insulators with bismuth, pooled over methods from PBE and r²SCAN to hybrids and G₀W₀, it took 0.45 eV off the gap in the median, and up to 1.7.", "Its PAW files were made for PBE, and in tests two programs' LDA formation energies typically differed by 0.01 eV per atom, and by 0.02 in oxides."]}, "values": {"volume_Å3_per_atom": 14.23, "density_g_per_cm3": 6.5, "formation_energy_eV_per_atom": -1.783, "band_gap_eV": 2.97, "least_direct_gap_eV": 2.97, "magnetic_order": "none"}, "structure": {"cell": {"a": 6.845, "c": 9.823}, "sites": [["Bi", "4f", "1/3", "2/3", 0.0346], ["Ge", "6h", 0.2966, 0.0766, 0.25], ["O", "6h", 0.0683, 0.7948, 0.25], ["O", "12i", 0.074, 0.6431, 0.6017]], "relaxed_in": "LDA", "starting_structure": "a measured one from the Crystallography Open Database", "before_relaxation": {"space_group": "P6_3/m", "cell": {"a": 7.006, "c": 9.786}, "sites": [["Bi", "4f", "1/3", "2/3", 0.0264], ["Ge", "6h", 0.2917, 0.0778, 0.25], ["O", "6h", 0.07, 0.803, 0.25], ["O", "12i", 0.082, 0.651, 0.605]]}}, "measured": ["Measured at an unlisted temperature: a = 7.006 Å and c = 9.786 Å (Zeitschrift für Kristallographie, 1979; COD 9008278). The relaxed volume is 4.2% smaller. In the measured cell, the relaxed fractional coordinates put every atom within 0.08 Å of its measured place."], "notes_on_the_results": {"notes": ["Relaxed Bi₂Ge₃O₉: space group P6_3/m, 28 atoms in the primitive cell, 14.23 Å³ per atom, 6.50 g/cm³", "Neighbours: Bi has 6 O (3 at 2.16 and 3 at 2.61 Å) [BiO₃ trigonal pyramid]. Ge has 4 O (2 at 1.73, 1 at 1.75 and 1 at 1.77 Å) [GeO₄ tetrahedron, angles 100 to 115°]. O1 has 2 Ge at 1.75 and 1.77 Å (128° apart). O2 has 1 Ge at 1.73 Å and 2 Bi at 2.16 and 2.61 Å. The shortest Ge–Ge distance is 3.16 Å and Bi–Ge 3.59 Å.", "The strongest bonds, judged by their lengths, form a three-dimensional network, which would be layers without the Bi–O bonds of 2.61 Å or more.", "Formation energy: −1.783 eV per atom, from rhombohedral Bi (space group R-3m), Ge (space group Fd-3m) and O₂ molecules.", "Magnetism: no moments survive from a start with parallel spins.", "Band gap (LDA): 2.97 eV, direct, at Γ. Spin–orbit coupling, which is left out, may narrow this gap. In our tests on 266 insulators with bismuth, pooled over methods from PBE and r²SCAN to hybrids and G₀W₀, it took 0.45 eV off the gap in the median, and up to 1.7."]}, "run_times": {"this_calculation": ["LDA single point (28 atoms, 48 k-points, spin-polarised): 13 s on 4 vCPUs (AMD EPYC).", "LDA relaxation, 2 runs (28 atoms): 12 s (144 k-points, 2 steps) and 13 s (48 k-points, 9 steps) on 16 vCPUs (Intel Xeon).", "LDA single point with band energies (28 atoms, 48 k-points, bands at 38 k-points): 14 s on 16 vCPUs (AMD EPYC).", "LDA single point with band energies (28 atoms, 48 k-points, bands at 3 k-points): 11 s on 4 vCPUs (AMD EPYC).", "Together these used 12 vCPU-minutes."]}}